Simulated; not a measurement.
{"formula": "Sr2B5O9(OH)·H2O", "space_group": "P1", "property": "point defect", "of": {"defect": "O vacancy", "site": ["O", "1a", 0.4413, 0.8475, 0.9156]}, "method": {"name": "DD-RSH-CAM supercell at one k-point, with the atoms held where r²SCAN left them after a search in PBEsol, and corrected for its size", "program": "VASP 6.6.1, with our DFT code for the band gap and the permittivities, and pydefect 0.10.1 for the correction", "known_error": "Seven anion vacancies' levels were 0.2 eV from measured ones on average."}, "notes": ["In our tests on nine oxides of Zn, Cd or main-group metals, DD-RSH-CAM's gap was always wider than the measured one, by 0.7 eV on average. So this gap may be too wide, and levels may lie nearer one edge or both than is given.", "The remaining notes are on the crystal's structure and ground state.", "The gap in r²SCAN is typically 20 to 30% too narrow, by our tests."], "caution": "Some of these results are doubtful; see the notes after them.", "values": {"host_band_gap_eV": 9.53, "stable_charges": [2, 0], "further_charges_may_be_stable": true, "transition_levels": [{"charges": "+2/0", "above_valence_band_eV": 5.86, "below_conduction_band_eV": 3.67}]}, "structure": {"cell": {"a": 6.495, "b": 6.512, "c": 11.329, "alpha": 88.33, "beta": 86.12, "gamma": 61.37}, "sites": [["Sr", "1a", 0, 0, 0], ["Sr", "1a", 0.0033, 0.813, 0.4759], ["Sr", "1a", 0.4132, 0.9532, 0.6879], ["Sr", "1a", 0.4126, 0.4544, 0.1946], ["H", "1a", 0.925, 0.6468, 0.7259], ["H", "1a", 0.9633, 0.2597, 0.2273], ["H", "1a", 0.8685, 0.2076, 0.7617], ["H", "1a", 0.8976, 0.7481, 0.2353], ["H", "1a", 0.9232, 0.9395, 0.7349], ["H", "1a", 0.9198, 1.0316, 0.233], ["B", "1a", 0.3119, 0.3432, 0.9563], ["B", "1a", 0.353, 0.1617, 0.4163], ["B", "1a", 0.4028, 0.4138, 0.7477], ["B", "1a", 0.4158, 0.9181, 0.2393], ["B", "1a", 0.4949, 0.6029, 0.9089], ["B", "1a", 0.493, 0.4109, 0.5218], ["B", "1a", 0.5301, 0.9153, 0.0144], ["B", "1a", 0.5754, 0.7247, 0.4329], ["B", "1a", 0.8715, 0.5236, 0.9949], ["B", "1a", 0.9055, 0.3313, 0.4746], ["O", "1a", 0.0163, 0.7919, 0.2487], ["O", "1a", 0.0963, 0.3571, 0.0148], ["O", "1a", 0.1381, 0.1691, 0.4789], ["O", "1a", 0.3097, 0.3139, 0.8276], ["O", "1a", 0.3185, 0.5623, 0.9772], ["O", "1a", 0.3363, 0.1367, 0.2852], ["O", "1a", 0.3727, 0.372, 0.4266], ["O", "1a", 0.3987, 0.3584, 0.6333], ["O", "1a", 0.4004, 0.881, 0.1228], ["O", "1a", 0.4413, 0.8475, 0.9156], ["O", "1a", 0.441, 0.6571, 0.5192], ["O", "1a", 0.497, 0.5499, 0.7811], ["O", "1a", 0.5033, 0.7252, 0.3109], ["O", "1a", 0.5109, 0.1457, 0.0079], ["O", "1a", 0.5511, 0.9525, 0.4603], ["O", "1a", 0.7306, 0.4449, 0.9512], ["O", "1a", 0.7499, 0.2541, 0.5118], ["O", "1a", 0.7867, 0.7529, 0.0234], ["O", "1a", 0.8305, 0.5535, 0.4344], ["O", "1a", 0.8507, 0.2111, 0.2076], ["O", "1a", 0.8512, 0.7934, 0.6846], ["O", "1a", 0.9887, 0.0471, 0.7706]], "relaxed_in": "r²SCAN", "starting_structure": "a measured one from the Crystallography Open Database"}, "ground_state": {"method": "r²SCAN", "program": "our DFT code", "energy_above_hull_meV_per_atom": 0, "magnetic_order": "none"}, "notes_on_the_results": {"notes": ["Charges from +2 to 0 were calculated, in a supercell of 126 atoms whose images lie 11.2 Å apart. There, at one mean-value k-point, away from Γ, VASP relaxed nine defect structures with PBEsol, and then, with r²SCAN, the best at each charge that the defect held. A relaxation stops, often at its first step in the second functional, once it is predicted to gain under 4 meV more in the first or 8 meV in the second, and that gain is counted. One that runs out of steps may have up to 50 meV left. The size correction (after Kumagai and Oba) uses a static permittivity of 6.6 to 8.7 by axis. Of two sites it is on the one that is lowest at a charge of +2, by 0.28 eV in PBEsol. Its other charges were started only there, and on another site its levels may differ. Of the 22 sites that O has, only three were calculated.", "VASP then ran DD-RSH-CAM on three of the defect's structures and on the perfect cell, with the atoms held. Those are the states that were stable in r²SCAN or might become so, and the hybrid hasn't tested any other charge. The valence-band top is the perfect cell's highest level, moved by r²SCAN's step from its k-point to the true top, and the gap of 9.5 eV is DD-RSH-CAM's by our DFT code. DD-RSH-CAM's share of exact exchange falls from 100% at short range to 38% at long range, which is the inverse of the crystal's electronic permittivity, and is half way between at 0.3 Å.", "As the Fermi level rises through the gap, the defect's charge goes from +2 to 0. (+2/0) lies 5.86 eV above the valence-band top and 3.67 eV below the conduction-band bottom. It takes more than one electron at once (negative U), and there the charge +1 lies 0.18 eV higher. No negative state was found to be stable in the gap.", "Counting from the valence-band top, the study from r²SCAN's energies, in HSE06's gap of 7.0 eV, has (+2/0) at 3.84 eV. That puts (+2/0) 3.11 eV below HSE06's conduction-band bottom.", "At a charge of +2, its 2 nearest B (at first 1.46 Å away) move about 0.5 Å outwards. At a charge of 0, its 2 nearest B (at first 1.46 Å away) move about 0.2 Å inwards.", "It didn't settle on every site, so a lower one may have been missed. No run was made at a negative charge, since the search stops where PBEsol shows no level of the defect's own for more electrons, so such a state isn't ruled out.", "Another form of this crystal is 4 meV per atom lower, so this one may be unstable to a distortion that this supercell can't hold."]}, "run_times": {"this_property": ["Our DFT code, r²SCAN DFPT permittivity and Born charges with their ground state (42 atoms, 24 k-points, further k-points of its own for the field's response): 40 s on 16 vCPUs (Intel Xeon).", "Our DFT code, RPA@r²SCAN dielectric matrix at one q-point with its ground state (42 atoms, 4 k-points, 1,751 empty bands, 150 eV screening cutoff): 3.5 min on 16 vCPUs (Intel Xeon).", "Our DFT code, DD-RSH-CAM single point (42 atoms, 18 k-points): 3.5 min on 16 vCPUs (Intel Xeon).", "Our DFT code, DD-RSH-CAM's screened stand-in single point with band energies (42 atoms, 18 k-points, bands at 2 k-points): 5.5 min on 16 vCPUs (Intel Xeon).", "Our DFT code, r²SCAN single point (42 atoms, 24 k-points): 6 s on 16 vCPUs (AMD EPYC).", "Our DFT code, HSE06 single point with band energies (42 atoms, 18 k-points, bands at 2 k-points): 2.1 min on 16 vCPUs (AMD EPYC).", "Our DFT code, r²SCAN single point with band energies (42 atoms, 60 k-points, bands at 4 k-points): 10 s on 16 vCPUs (AMD EPYC).", "Our DFT code, r²SCAN DFPT Γ-point phonons, permittivity and Born charges with their ground state (42 atoms, 24 k-points, further k-points of its own for the field's response): 2.0 min on 16 vCPUs (AMD EPYC).", "pydefect, finite-size charge corrections, 9 runs: 2 to 3 s each on 4 vCPUs, summing to 19 s.", "Its runs, timed or not, include those on the perfect crystal, and the semilocal search for the defect's structures."]}}